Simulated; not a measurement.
{"subject": "Diffusion of one Au adatom at an A step (with a square microfacet) of fcc Co(111)", "series": ["Adatoms at an A step (with a square microfacet) of fcc Co(111), in which the adatom changes", "Au adatoms at an A step (with a square microfacet) of metals' close-packed faces, in which the substrate's metal changes"], "substrate": "The cell has Co₈₀ and one adatom, in 10.06 × 10.37 Å at 90°, and is 24.0 Å high. It was cut from the fcc crystal (a = 3.557 Å in RPBE), with close-packed rows along x, and its lowest 40 atoms are held. The slab is the vicinal (3 2 2) face, whose straight steps have no kinks and lie only four or five rows apart. In RPBE the slab's moments of over 0.3 μB are all parallel. The clean slab was relaxed in each semilocal method, also from one random shake, which found nothing lower by over 0.02 eV. No other reconstruction was tried, whatever the real face does.", "method": {"RPBE": "Plane-wave PAW in the DFT code, with a cutoff of 420 eV (the middle of a smooth one), 3 × 3 k-points centred on Γ, Gaussian smearing of 0.15 eV extrapolated to zero, and a dipole correction. Spin is collinear, with a free moment. Each site and saddle is converged to 0.03 eV/Å on DFT's own forces, and each saddle's DFT curvature along its path is negative or nearly zero, unless a doubt says otherwise. Forces had an SCF tolerance of 1e-6 eV an atom, which is looser than the default. Each energy had the default, and the program's search for lower electronic states. In a magnetic slab that search keeps the order of the slab's moments.", "r²SCAN+rVV10": "Converged in the same way at its own lattice constant (-1.5%), with a cutoff of 510 eV. Its points began at RPBE's, and it had no search of its own for other sites or paths.", "search": "The learned potential PET-OMat-S v1.0.0, corrected to this case's 36 RPBE points, proposed the structures. From 17 unlike places it found 6 sites and traced 5 paths between sites, and 3 exchanges with one surface atom, of which DFT followed the lowest if it came within about 0.6 eV of the hops. Every energy here is DFT's, but which sites a saddle joins, and the stability of each point in other directions, rest on that corrected potential.", "left_out": "The energies have no zero-point or thermal part, and no spin–orbit coupling. The cell is neutral, and the surface has no defects but those named."}, "known_errors": ["Against 5 measured barriers along steps, r²SCAN+rVV10's median error is 35% (0.27 eV), and against 10 measured Ehrlich–Schwoebel barriers it is 0.15 eV (120% of their mean size), with 0.68 eV the worst. PBEsol's are 39% and 136%, and RPBE's 30% and 98%. Always guessing the median measured value would err by 18% and 0.05 eV (44%), so both miss our marks. It was noticed afterwards that one measured descent probably counts from a trap at the step's brink. Counted so, r²SCAN+rVV10's median error falls to 0.10 eV (85%), which still misses. Real steps have kinks, at which descent can be easier. On flat faces, mostly of metals, r²SCAN+rVV10's barriers have a median error of 26% against 87 measurements, which misses our mark of 20%.", "Against 26 measured adsorption energies of metal atoms, nearly all on metals, r²SCAN+rVV10's median error is 26% (0.53 eV; always guessing the measured median gives 15%), and it binds too strongly in 21. That misses our mark of 10%.", "A harder search from other starts, begun on another potential, was made for 7 random cases of this sort (1 slower one had not ended, and may do worse). It changed none of 27 barriers by over 0.03 eV, and 1 more had a value in only one of the searches. Rearranged structures are only met by chance, and it met one over 0.1 eV below the usual search's lowest in none of those cases.", "In 4 random cases at steps, one more layer with a finer k-mesh and more vacuum changed barriers by a mean of 0.02 eV (4% of their mean size) and at most 0.05 eV, and adsorption energies by a mean of 0.01 eV (1% or less of their mean size) and at most 0.01 eV. It changed one case's Ehrlich–Schwoebel barriers by more, from +0.09 to -0.06 eV by a hop, and from -0.07 to -0.16 by exchange. Wider terraces weren't tried. "], "meanings": "An adsorption energy is from the clean slab and the free atom, and is negative where the atom binds. The terrace's hop runs along the step, between the first and second rows behind the edge's own. A barrier for descending counts from the lowest site at the brink, or from the terrace's if the brink has none. An Ehrlich–Schwoebel barrier is the descent's saddle less that of the terrace's hop. In an exchange the adatom takes the place of an atom of the edge, and pushes it out to the step's foot. Exchange on the terrace and along the foot isn't covered, though on some (100) faces it is the terrace's easier move.", "energies_eV": {"barrier for hopping on the terrace": {"RPBE": 0.082, "r²SCAN+rVV10": 0.091}, "barrier for hopping along the step's foot": {"RPBE": 0.216, "r²SCAN+rVV10": 0.249}, "barrier for descending by a hop": {"RPBE": 0.352, "r²SCAN+rVV10": 0.534}, "Ehrlich–Schwoebel barrier, by a hop": {"RPBE": 0.14, "r²SCAN+rVV10": 0.364}, "barrier for descending by exchange": {"RPBE": 0.542, "r²SCAN+rVV10": 0.377}, "Ehrlich–Schwoebel barrier, by exchange": {"RPBE": 0.33, "r²SCAN+rVV10": 0.207}, "energy at the step's foot, from the terrace": {"RPBE": -0.44, "r²SCAN+rVV10": -0.531}, "adsorption energy at the step's foot": {"RPBE": -3.062, "r²SCAN+rVV10": -4.156}}, "rates_per_second": {"about": "At 25, 100, 250 and 400 °C, for crossing one copy of that saddle from the site that its barrier counts from, by transition-state theory with no tunnelling or recrossing. Every method takes RPBE's prefactors, which treat the adatom alone, on a held slab, as a quantum harmonic oscillator. The prefactors haven't been checked against measurements, and an error of 0.1 eV in a barrier changes a rate 49-fold at 25 °C and 5.6-fold at 400 °C.", "hopping on the terrace": {"prefactor": "9.4e11, 9.4e11, 9.4e11, 9.4e11 (from vibrations of 1.2, 1.3 and 3.2 THz at the site, and 1.6 and 3.2 THz across the saddle)", "RPBE": "3.9e10, 7.4e10, 1.5e11, 2.3e11", "r²SCAN+rVV10": "2.7e10, 5.6e10, 1.3e11, 2.0e11"}, "hopping along the step's foot": {"prefactor": "1.8e12, 1.8e12, 1.8e12, 1.8e12 (from vibrations of 1.6, 2.2 and 2.9 THz at the site, and 1.9 and 3.1 THz across the saddle)", "RPBE": "4.0e8, 2.2e9, 1.5e10, 4.3e10", "r²SCAN+rVV10": "1.1e8, 7.8e8, 7.1e9, 2.4e10"}, "descending by a hop": {"prefactor": "1.1e12, 1.1e12, 1.1e12, 1.1e12 (from vibrations of 1.3, 1.3 and 3.2 THz at the site, and 1.6 and 3.2 THz across the saddle)", "RPBE": "1.2e6, 1.9e7, 4.3e8, 2.5e9", "r²SCAN+rVV10": "1.0e3, 6.6e4, 7.7e6, 1.1e8"}, "descending by exchange": {"prefactor": "9.4e11, 9.4e11, 9.4e11, 9.4e11 (assumed to be that for hopping on the terrace, so these rates may be tenfold off or more)", "RPBE": "6.5e2, 4.5e4, 5.7e6, 8.3e7", "r²SCAN+rVV10": "4.0e5, 7.6e6, 2.2e8, 1.4e9"}}, "sites_and_saddles_in_RPBE": {"terrace site": {"nearest_neighbours_A": "2 Co at 2.59, 1 Co at 2.61", "distance_beyond_the_edge's_row_A": -2.78, "height_over_the_edge's_row_A": 2.18, "most_displaced_atom_of_the_slab": "Co, by 0.05 Å", "adatom's_Bader_charge_e": -0.34, "adatom's_Hirshfeld_moment_muB_along_the_top_layer's": 0.12, "change_in_the_work_function_eV": -0.14, "atoms_around_the_adatom_A": "Au 0.00 0.00 0.00; Co 1.29 -1.10 -1.95; Co -1.29 -1.10 -1.95; Co 0.00 1.09 -2.37; Co 0.00 -3.19 -1.57; Co 2.52 1.06 -2.38; Co -2.52 1.06 -2.38; Co 0.00 -0.77 -4.04"}, "saddle on the terrace": {"energy_over_the_terrace_site_eV": 0.082, "nearest_neighbours_A": "1 Co at 2.53, 1 Co at 2.54, 1 Co at 2.94", "distance_beyond_the_edge's_row_A": -3.22, "height_over_the_edge's_row_A": 2.19, "most_displaced_atom_of_the_slab": "Co, by 0.07 Å", "adatom's_Bader_charge_e": -0.34, "adatom's_Hirshfeld_moment_muB_along_the_top_layer's": 0.1, "change_in_the_work_function_eV": -0.13, "adatom's_rough_share_of_the_motion_along_the_path": 0.98, "atoms_around_the_adatom_A": "Au 0.00 0.00 0.00; Co -0.58 -1.56 -1.91; Co 0.74 0.67 -2.34; Co -1.78 0.62 -2.26; Co 1.95 -1.48 -1.85; Co -3.08 -1.51 -1.90; Co -0.55 2.77 -2.74; Co 0.71 -3.63 -1.51; Co 3.24 0.63 -2.32"}, "site at the brink": {"energy_over_the_terrace_site_eV": -0.13, "nearest_neighbours_A": "2 Co at 2.59, 1 Co at 2.60", "distance_beyond_the_edge's_row_A": -0.64, "height_over_the_edge's_row_A": 2.17, "most_displaced_atom_of_the_slab": "Co, by 0.05 Å", "adatom's_Bader_charge_e": -0.37, "adatom's_Hirshfeld_moment_muB_along_the_top_layer's": 0.13, "change_in_the_work_function_eV": -0.06, "atoms_around_the_adatom_A": "Au 0.00 0.00 0.00; Co 1.28 -1.09 -1.97; Co -1.29 -1.09 -1.97; Co 0.00 1.06 -2.37; Co 2.52 1.03 -2.38; Co -2.52 1.03 -2.38; Co 0.00 -0.81 -4.03"}, "saddle of the descent by a hop": {"energy_over_the_terrace_site_eV": 0.222, "nearest_neighbours_A": "2 Co at 2.52", "distance_beyond_the_edge's_row_A": 1.44, "height_over_the_edge's_row_A": 1.67, "most_displaced_atom_of_the_slab": "Co, by 0.04 Å", "adatom's_Bader_charge_e": -0.36, "adatom's_Hirshfeld_moment_muB_along_the_top_layer's": 0.12, "change_in_the_work_function_eV": 0.1, "adatom's_rough_share_of_the_motion_along_the_path": 0.99, "atoms_around_the_adatom_A": "Au 0.00 0.00 0.00; Co -1.27 1.09 -1.88; Co 1.27 1.09 -1.88; Co -1.26 -0.80 -3.50; Co 1.27 -0.80 -3.50; Co 0.00 3.19 -2.32; Co 0.00 1.34 -3.96"}, "saddle of the descent by exchange": {"energy_over_the_terrace_site_eV": 0.412, "nearest_neighbours_A": "1 Co at 2.55, 1 Co at 2.59, 1 Co at 2.69, 1 Co at 2.76", "distance_beyond_the_edge's_row_A": -0.51, "height_over_the_edge's_row_A": 1.67, "most_displaced_atom_of_the_slab": "Co, by 1.27 Å, with its neighbours 1 Co at 2.21, 1 Co at 2.32, 1 Co at 2.53, 1 Co at 2.54, 1 Au at 2.55 Å", "adatom's_Bader_charge_e": -0.47, "adatom's_Hirshfeld_moment_muB_along_the_top_layer's": 0.13, "change_in_the_work_function_eV": -0.03, "adatom's_rough_share_of_the_motion_along_the_path": 0.24, "atoms_around_the_adatom_A": "Au 0.00 0.00 0.00; Co 0.85 -1.91 -1.46; Co -1.07 1.34 -1.93; Co 1.45 1.27 -1.88; Co -2.21 -0.75 -1.48; Co 2.84 -0.72 -1.48; Co -1.05 -0.59 -3.55; Co 1.43 -0.58 -3.54; Co 0.19 3.42 -2.37"}, "site at the step's foot": {"energy_over_the_terrace_site_eV": -0.44, "nearest_neighbours_A": "1 Co at 2.65, 3 Co at 2.66, 1 Co at 2.67", "distance_beyond_the_edge's_row_A": 2.32, "height_over_the_edge's_row_A": 0.27, "most_displaced_atom_of_the_slab": "Co, by 0.04 Å", "adatom's_Bader_charge_e": -0.42, "adatom's_Hirshfeld_moment_muB_along_the_top_layer's": 0.09, "change_in_the_work_function_eV": -0.02, "atoms_around_the_adatom_A": "Au 0.00 0.00 0.00; Co 1.27 2.23 -0.69; Co -1.27 2.23 -0.69; Co 1.29 0.33 -2.30; Co -1.29 0.33 -2.30; Co 0.00 -1.83 -1.95; Co 2.52 -1.81 -1.94; Co -2.52 -1.81 -1.94; Co 0.00 2.48 -2.76"}, "saddle along the step's foot": {"energy_over_the_terrace_site_eV": -0.223, "nearest_neighbours_A": "1 Co at 2.54, 2 Co at 2.66, 1 Co at 2.79", "distance_beyond_the_edge's_row_A": 2.67, "height_over_the_edge's_row_A": 0.21, "most_displaced_atom_of_the_slab": "Co, by 0.12 Å", "adatom's_Bader_charge_e": -0.38, "adatom's_Hirshfeld_moment_muB_along_the_top_layer's": 0.1, "change_in_the_work_function_eV": -0.04, "adatom's_rough_share_of_the_motion_along_the_path": 0.96, "atoms_around_the_adatom_A": "Au 0.00 0.00 0.00; Co -0.21 0.72 -2.42; Co -0.20 2.55 -0.74; Co 1.08 -1.45 -1.95; Co -1.45 -1.43 -1.92; Co 2.33 0.69 -2.30; Co 2.31 2.56 -0.72; Co -2.73 0.69 -2.31; Co -2.71 2.57 -0.73; Co -0.19 -3.58 -1.53; Co 1.07 2.84 -2.79"}}, "clean_surface": {"work_function_eV": {"RPBE": 4.56, "r²SCAN+rVV10": 4.88}, "largest_Hirshfeld_moment_of_an_atom_muB": {"RPBE": 1.95, "r²SCAN+rVV10": 1.96}}, "free_atom": {"moment_muB": {"RPBE": 1.0, "r²SCAN+rVV10": 1.0}}, "run_times": ["r²SCAN+rVV10 relaxation of a bulk metal in the DFT code (1 atoms): 13 s on 8 vCPUs (AMD EPYC).", "r²SCAN+rVV10 relaxation of a clean slab (80 atoms): 780 s on 16 vCPUs (AMD EPYC).", "RPBE relaxation of a bulk metal in the DFT code (1 atoms): 6 s on 8 vCPUs (AMD EPYC).", "RPBE relaxation of a clean slab, 2 runs (80 atoms): 115 to 316 s each on 16 vCPUs (AMD EPYC, AMD EPYC 9755).", "search for sites and paths on the learned potential PET-OMat-S v1.0.0 (81 atoms): 179 s on 8 vCPUs (AMD EPYC).", "RPBE single points that steer the search in the DFT code, 8 runs (81 atoms): 11 to 17 s each on one H100.", "search for sites and paths on the learned potential PET-OMat-S v1.0.0, corrected to the DFT points so far, 4 runs (81 atoms): 129 to 401 s each on 8 vCPUs (AMD EPYC, Intel Xeon).", "RPBE points that settle a minimum, and its search for lower states, in the DFT code, 5 runs (81 atoms): 25 to 39 s each on one H100.", "RPBE points that settle a saddle, and its search for lower states, in the DFT code, 4 runs (81 atoms): 33 to 42 s each on one H100.", "RPBE single point of a clean slab, with the search for lower states, in the DFT code (80 atoms): 1,162 s on 16 vCPUs (Intel Xeon).", "RPBE states of a free atom in the DFT code (1 atoms): 9 s on 8 vCPUs (AMD EPYC).", "RPBE single points for the adatom's vibrations in the DFT code, 6 runs (81 atoms): 30 to 49 s each on one H100.", "r²SCAN+rVV10 single point of a clean slab, with the search for lower states, in the DFT code (80 atoms): 1,119 s on 16 vCPUs (AMD EPYC).", "r²SCAN+rVV10 states of a free atom in the DFT code (1 atoms): 33 s on 8 vCPUs (AMD EPYC).", "r²SCAN+rVV10 points that settle a minimum, and its search for lower states, in the DFT code, 3 runs (81 atoms): 45 to 53 s each on one H100.", "r²SCAN+rVV10 points that settle a saddle, and its search for lower states, in the DFT code, 4 runs (81 atoms): 57 to 81 s each on one H100."]}